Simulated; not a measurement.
{"material": "amorphous Mg₀.₆Hf₀.₄O₀.₈₅N₀.₃₇ on SiGe", "family": "amorphous insulators on silicon, germanium and other cubic channels", "design": {"channel": "SiGe", "host": "Mg", "guest": "Hf", "share": 0.4, "nitrogen": 0.3}, "what": "one periodic stack of amorphous Mg₀.₆Hf₀.₄O₀.₈₅N₀.₃₇ and SiGe(001), with two interfaces", "formula": "Hf26Mg39Ge44N28O65Si44", "method": "A stack is periodic, with two abrupt interfaces on SiGe(001), and has no native oxide, interlayer, hydrogen or fixed charge. The insulator has just enough extra anions to take the electrons of the faces' cut bonds. The channel is an unstrained, ordered cell of eight atoms, and not a random alloy. The insulator was melted and quenched between the faces by the learned potential PET-MAD, with every mass set to 25 u, under restraints that keep the channel whole, its back bonds free of anions, the anions apart and the film unpolarised. Then r²SCAN relaxed it for up to about eight steps at one k-point, with the channel's inner planes held, and lined up the two sides by the potentials at their atoms. The insulator's edges are medians over 6 cells of the glass alone, which PET-MAD quenched and r²SCAN relaxed. They are from PBE0 with 1/ε∞ of exact exchange, in one snapshot of PET-MAD's zero-point and 300 K vibrations. The channel's edges are HSE06's at r²SCAN's lattice, with the valence edge raised as spin–orbit coupling raises r²SCAN's. The code is our DFT code, but for the channel's lattice and spin–orbit shift and the glass's ε∞, which are VASP's.", "check_against_measurements": {"summary": "This method failed its check, against internal photoemission from one group on 12 channels and photoemission from seven groups on silicon. Between channels, a change in the insulator's conduction edge over the channel's valence edge was 0.68 eV off (root mean square), where 0.5 was allowed and predicting no change gives 0.70. A change of insulator was 0.69 eV off for electrons, against 0.64, and 0.87 for holes, against 0.92. Without silica, both were about twice as far off as predicting no change. Against internal photoemission, the conduction edges of insulators other than silica lay 0.5 eV too low on silicon, on average, and 0.5 eV too high on germanium. Barriers for holes were 0.7 eV too high on average, and Al₂O₃'s and HfO₂'s on silicon 0.9 to 2.3 eV too high. Nine of the alloy channels weren't compared, SiGe among them. The channel's gap, which the barrier for electrons subtracts, is unchecked, as are the density, the permittivity and the bonds.", "properties": {}}, "caveats": ["The potential feels no long-range field, and it sets where the ions near the interface end up, and so the interface's dipole. Melting eight pairs again in r²SCAN moved their mean barriers by up to 0.7 eV, and the standard errors leave that out.", "A stack has a gap if r²SCAN gives it over 0.3 eV at its one k-point. The others are averaged in, and the mean is unsound if they are the majority.", "By our own rule, a cell is partly crystallised if its cations' strongest Bragg peak is over half a perfect crystal's. Glassy ones have 0.15 to 0.4 of it, and some lie between.", "The hybrid's gaps of these glasses can miss those of real films by about 2 eV either way. Silica's is 9.9 eV against a measured 8.9 (Afanas'ev and Stesmans, 2000)."], "this_stack": {"electron_barrier_ev": 1.62, "hole_barrier_ev": 1.82, "r2scan_gap_at_one_k_point_ev": 0.55}, "mean_of_all_stacks": {"electron_barrier_ev": 1.57, "hole_barrier_ev": 1.868, "percent_with_a_gap": 70.0}, "partly_crystallised": false, "strongest_bragg_peak_of_the_cations": 0.146, "mean_atom_of_the_channel_faces": {"bonds_to_insulator_anions": 1.938, "bonds_to_insulator_cations": 0.188, "bonds_along_the_face": 0.0, "share_with_under_four_bonds": 0.188}, "largest_force_left_ev_angstrom": 0.244, "quench_ps": 13.8, "structure_from_learned_potential": {"lattice_angstrom": [[11.106, 0.0, 0.0], [0.0, 11.106, 0.0], [0.0, 0.0, 32.251]], "sites_fractional": [["Si", 0.0239, 0.0221, 0.429], ["Ge", 0.226, 0.2374, 0.4304], ["Si", 0.0139, 0.5113, 0.4433], ["Ge", 0.2099, 0.7233, 0.436], ["Si", 0.5242, 0.0127, 0.4326], ["Ge", 0.7124, 0.2267, 0.4217], ["Si", 0.534, 0.5195, 0.4314], ["Ge", 0.7324, 0.7424, 0.4278], ["Si", 0.1115, 0.3832, 0.3902], ["Ge", 0.3736, 0.1147, 0.39], ["Si", 0.1196, 0.8718, 0.3874], ["Ge", 0.3803, 0.6319, 0.3933], ["Si", 0.6216, 0.3851, 0.3835], ["Ge", 0.8749, 0.119, 0.3864], ["Si", 0.6157, 0.8759, 0.385], ["Ge", 0.8909, 0.6254, 0.3921], ["Si", 0.0011, 0.2517, 0.3454], ["Ge", 0.2466, 0.9966, 0.3446], ["Si", 0.9995, 0.7504, 0.3445], ["Ge", 0.2494, 0.5025, 0.3478], ["Si", 0.497, 0.2472, 0.3456], ["Ge", 0.7454, 0.9961, 0.3432], ["Si", 0.4964, 0.749, 0.3445], ["Ge", 0.7575, 0.5075, 0.3452], ["Si", 0.1223, 0.125, 0.3013], ["Ge", 0.3778, 0.375, 0.3013], ["Si", 0.1223, 0.625, 0.3013], ["Ge", 0.3778, 0.875, 0.3013], ["Si", 0.6223, 0.125, 0.3013], ["Ge", 0.8778, 0.375, 0.3013], ["Si", 0.6223, 0.625, 0.3013], ["Ge", 0.8778, 0.875, 0.3013], ["Si", 0.0027, 0.0, 0.2583], ["Ge", 0.2472, 0.25, 0.2583], ["Si", 0.0027, 0.5, 0.2583], ["Ge", 0.2472, 0.75, 0.2583], ["Si", 0.5027, 0.0, 0.2583], ["Ge", 0.7472, 0.25, 0.2583], ["Si", 0.5027, 0.5, 0.2583], ["Ge", 0.7472, 0.75, 0.2583], ["Si", 0.1223, 0.375, 0.2152], ["Ge", 0.3778, 0.125, 0.2152], ["Si", 0.1223, 0.875, 0.2152], ["Ge", 0.3778, 0.625, 0.2152], ["Si", 0.6223, 0.375, 0.2152], ["Ge", 0.8778, 0.125, 0.2152], ["Si", 0.6223, 0.875, 0.2152], ["Ge", 0.8778, 0.625, 0.2152], ["Si", 0.0027, 0.25, 0.1722], ["Ge", 0.2472, 0.0, 0.1722], ["Si", 0.0027, 0.75, 0.1722], ["Ge", 0.2472, 0.5, 0.1722], ["Si", 0.5027, 0.25, 0.1722], ["Ge", 0.7472, 0.0, 0.1722], ["Si", 0.5027, 0.75, 0.1722], ["Ge", 0.7472, 0.5, 0.1722], ["Si", 0.1223, 0.125, 0.1291], ["Ge", 0.3778, 0.375, 0.1291], ["Si", 0.1223, 0.625, 0.1291], ["Ge", 0.3778, 0.875, 0.1291], ["Si", 0.6223, 0.125, 0.1291], ["Ge", 0.8778, 0.375, 0.1291], ["Si", 0.6223, 0.625, 0.1291], ["Ge", 0.8778, 0.875, 0.1291], ["Si", 0.9981, 0.0036, 0.0859], ["Ge", 0.2551, 0.2475, 0.0845], ["Si", 0.0076, 0.495, 0.0876], ["Ge", 0.2564, 0.7475, 0.0844], ["Si", 0.505, 0.9992, 0.085], ["Ge", 0.7529, 0.2474, 0.084], ["Si", 0.5027, 0.4995, 0.0849], ["Ge", 0.7451, 0.7551, 0.0858], ["Si", 0.1284, 0.3751, 0.0438], ["Ge", 0.394, 0.1315, 0.0385], ["Si", 0.123, 0.8787, 0.0464], ["Ge", 0.3901, 0.6237, 0.0382], ["Si", 0.627, 0.3765, 0.0417], ["Ge", 0.8858, 0.1278, 0.0376], ["Si", 0.608, 0.8646, 0.0411], ["Ge", 0.9017, 0.6395, 0.0478], ["Si", 0.0331, 0.2447, 0.9949], ["Ge", 0.2314, 0.0185, 0.0036], ["Si", 0.0383, 0.7382, 0.9998], ["Ge", 0.2315, 0.512, 0.9985], ["Si", 0.5422, 0.2359, 0.9921], ["Ge", 0.7313, 0.0041, 0.0002], ["Si", 0.5215, 0.6844, 0.9782], ["Ge", 0.7437, 0.541, 0.0133], ["O", 0.7378, 0.5991, 0.7967], ["N", 0.7848, 0.8891, 0.7148], ["N", 0.9085, 0.9144, 0.5537], ["O", 0.499, 0.133, 0.6199], ["Hf", 0.1179, 0.4146, 0.6966], ["Hf", 0.3917, 0.8542, 0.8241], ["Mg", 0.1853, 0.6458, 0.8413], ["N", 0.2303, 0.5167, 0.749], ["Hf", 0.0286, 0.4279, 0.8057], ["Mg", 0.183, 0.9194, 0.6772], ["O", 0.4682, 0.4411, 0.4674], ["Mg", 0.3912, 0.442, 0.9463], ["O", 0.7765, 0.1737, 0.6937], ["O", 0.8857, 0.5707, 0.9225], ["O", 0.7359, 0.6328, 0.7149], ["Mg", 0.1252, 0.6058, 0.5338], ["N", 0.733, 0.3648, 0.7548], ["N", 0.5673, 0.0815, 0.7371], ["Mg", 0.6376, 0.1073, 0.8156], ["N", 0.0331, 0.9871, 0.638], ["O", 0.9799, 0.7926, 0.9578], ["O", 0.9848, 0.9545, 0.4715], ["Mg", 0.473, 0.264, 0.4814], ["Hf", 0.4357, 0.5964, 0.8733], ["Mg", 0.3507, 0.1012, 0.8372], ["Mg", 0.0099, 0.1335, 0.6731], ["O", 0.4316, 0.7873, 0.5458], ["Hf", 0.8182, 0.9704, 0.5029], ["O", 0.3079, 0.0474, 0.6917], ["O", 0.9738, 0.3919, 0.7393], ["Hf", 0.2039, 0.1916, 0.5357], ["O", 0.58, 0.7123, 0.6285], ["O", 0.0371, 0.0052, 0.8034], ["O", 0.9802, 0.5991, 0.783], ["N", 0.5002, 0.5919, 0.9363], ["Mg", 0.9244, 0.8732, 0.6714], ["O", 0.0259, 0.7174, 0.8653], ["Mg", 0.0966, 0.8937, 0.5154], ["O", 0.6681, 0.9585, 0.5433], ["N", 0.3608, 0.6656, 0.8206], ["Mg", 0.6089, 0.2566, 0.7173], ["N", 0.7477, 0.8309, 0.473], ["Mg", 0.8506, 0.5341, 0.7461], ["O", 0.8969, 0.4696, 0.8476], ["Mg", 0.4087, 0.0047, 0.6429], ["O", 0.2945, 0.2876, 0.5768], ["O", 0.5551, 0.2303, 0.5345], ["O", 0.4729, 0.5903, 0.6964], ["O", 0.2257, 0.8226, 0.4781], ["N", 0.2675, 0.9227, 0.8706], ["Mg", 0.7463, 0.1153, 0.9188], ["O", 0.5095, 0.0006, 0.8384], ["Mg", 0.7187, 0.7396, 0.6686], ["O", 0.2296, 0.0155, 0.5324], ["O", 0.5103, 0.8974, 0.6802], ["Hf", 0.1309, 0.6906, 0.741], ["O", 0.4925, 0.2991, 0.9505], ["O", 0.9927, 0.1061, 0.7317], ["Mg", 0.637, 0.061, 0.5926], ["Hf", 0.8876, 0.3914, 0.908], ["O", 0.0902, 0.1466, 0.448], ["O", 0.126, 0.1389, 0.9766], ["N", 0.0908, 0.505, 0.5908], ["N", 0.6763, 0.6771, 0.549], ["N", 0.2777, 0.2778, 0.483], ["O", 0.1276, 0.7679, 0.5577], ["Mg", 0.1362, 0.1453, 0.7741], ["Hf", 0.4036, 0.6462, 0.7591], ["N", 0.987, 0.2481, 0.8083], ["N", 0.5897, 0.1474, 0.446], ["Hf", 0.6436, 0.4363, 0.8063], ["O", 0.981, 0.3257, 0.9571], ["N", 0.8754, 0.7482, 0.6276], ["N", 0.0147, 0.3047, 0.6541], ["N", 0.2528, 0.9436, 0.9555], ["Hf", 0.5136, 0.639, 0.5767], ["Hf", 0.3408, 0.8201, 0.9208], ["O", 0.7166, 0.4091, 0.9222], ["N", 0.007, 0.994, 0.8866], ["N", 0.6767, 0.6574, 0.9817], ["Mg", 0.0203, 0.8413, 0.5975], ["O", 0.8468, 0.4578, 0.6252], ["Mg", 0.8148, 0.3347, 0.6688], ["Hf", 0.8724, 0.2339, 0.757], ["Mg", 0.9698, 0.2731, 0.4891], ["Mg", 0.5909, 0.8227, 0.5102], ["Mg", 0.4603, 0.4357, 0.6631], ["O", 0.6115, 0.2797, 0.8387], ["O", 0.2939, 0.5429, 0.5384], ["Mg", 0.2843, 0.7797, 0.5816], ["O", 0.2999, 0.2544, 0.8056], ["O", 0.4783, 0.818, 0.9641], ["Hf", 0.8714, 0.6697, 0.8342], ["O", 0.3181, 0.9966, 0.786], ["O", 0.8066, 0.0839, 0.7874], ["O", 0.7068, 0.9425, 0.6296], ["Mg", 0.679, 0.4522, 0.6084], ["Hf", 0.4091, 0.7408, 0.666], ["Mg", 0.2632, 0.335, 0.8595], ["N", 0.029, 0.2281, 0.5496], ["O", 0.3944, 0.4205, 0.8848], ["Mg", 0.697, 0.7582, 0.7607], ["Mg", 0.4688, 0.2738, 0.5852], ["O", 0.7809, 0.1733, 0.5876], ["O", 0.2639, 0.6658, 0.9013], ["O", 0.2541, 0.1785, 0.8836], ["Hf", 0.2781, 0.47, 0.5959], ["N", 0.5037, 0.8077, 0.7681], ["O", 0.6415, 0.3918, 0.6698], ["Mg", 0.3492, 0.9056, 0.5074], ["N", 0.1395, 0.5877, 0.463], ["Hf", 0.6993, 0.5989, 0.9186], ["O", 0.7545, 0.4146, 0.5492], ["Hf", 0.4303, 0.9638, 0.7373], ["Mg", 0.6343, 0.8905, 0.87], ["Mg", 0.7668, 0.5504, 0.5095], ["Mg", 0.0976, 0.8794, 0.841], ["O", 0.8608, 0.221, 0.8897], ["N", 0.1244, 0.6257, 0.9816], ["N", 0.2895, 0.7593, 0.7147], ["O", 0.1543, 0.7674, 0.7959], ["Mg", 0.9624, 0.5927, 0.6365], ["O", 0.0395, 0.8482, 0.7193], ["Mg", 0.31, 0.2218, 0.684], ["Hf", 0.7301, 0.2481, 0.5359], ["O", 0.4843, 0.9324, 0.4723], ["Hf", 0.1698, 0.0436, 0.9099], ["O", 0.774, 0.9655, 0.9491], ["O", 0.1985, 0.2695, 0.7285], ["O", 0.6089, 0.5332, 0.8642], ["Hf", 0.9826, 0.363, 0.5953], ["N", 0.4929, 0.457, 0.5974], ["O", 0.6419, 0.6053, 0.4515], ["O", 0.7588, 0.7485, 0.8823], ["Hf", 0.7625, 0.8185, 0.5837], ["O", 0.6463, 0.1397, 0.9752], ["O", 0.3049, 0.8695, 0.6319], ["N", 0.9214, 0.4522, 0.4791], ["O", 0.4392, 0.3126, 0.7106], ["Hf", 0.9131, 0.099, 0.8454], ["O", 0.4861, 0.7899, 0.8778], ["O", 0.8457, 0.8174, 0.7984], ["Hf", 0.6777, 0.0131, 0.6908], ["Mg", 0.0533, 0.6566, 0.9233], ["O", 0.1568, 0.4666, 0.8448], ["N", 0.4949, 0.48, 0.774], ["Mg", 0.2961, 0.4688, 0.4846], ["Mg", 0.6184, 0.5053, 0.7184], ["O", 0.743, 0.0303, 0.8645], ["Hf", 0.9221, 0.9401, 0.7589], ["Mg", 0.8902, 0.8759, 0.9161], ["O", 0.8272, 0.1615, 0.4925], ["O", 0.3403, 0.6416, 0.6162], ["Mg", 0.9462, 0.0775, 0.5868], ["Hf", 0.3421, 0.3704, 0.7604], ["O", 0.0476, 0.5847, 0.6906], ["Mg", 0.5641, 0.3525, 0.893], ["O", 0.2743, 0.3967, 0.657]]}, "structure_after_r2scan": {"lattice_angstrom": [[11.106, 0.0, 0.0], [0.0, 11.106, 0.0], [0.0, 0.0, 32.251]], "sites_fractional": [["Si", 0.0182, 0.0092, 0.4267], ["Ge", 0.2175, 0.2289, 0.4297], ["Si", 0.0129, 0.5298, 0.4448], ["Ge", 0.2149, 0.726, 0.4323], ["Si", 0.5254, 0.005, 0.4349], ["Ge", 0.7276, 0.2101, 0.427], ["Si", 0.5275, 0.5059, 0.43], ["Ge", 0.7227, 0.7278, 0.4265], ["Si", 0.1024, 0.3757, 0.3918], ["Ge", 0.3793, 0.1171, 0.3917], ["Si", 0.1174, 0.8642, 0.3854], ["Ge", 0.3833, 0.6293, 0.3921], ["Si", 0.6264, 0.3672, 0.387], ["Ge", 0.8771, 0.1134, 0.3845], ["Si", 0.6133, 0.8705, 0.3856], ["Ge", 0.8871, 0.6238, 0.3914], ["Si", 0.999, 0.2496, 0.3442], ["Ge", 0.2474, 0.9959, 0.3454], ["Si", 0.9964, 0.7469, 0.3429], ["Ge", 0.2439, 0.4987, 0.3486], ["Si", 0.4986, 0.2457, 0.3454], ["Ge", 0.7429, 0.9918, 0.343], ["Si", 0.4958, 0.7474, 0.3433], ["Ge", 0.7524, 0.4996, 0.346], ["Si", 0.1223, 0.125, 0.3013], ["Ge", 0.3778, 0.375, 0.3013], ["Si", 0.1223, 0.625, 0.3013], ["Ge", 0.3778, 0.875, 0.3013], ["Si", 0.6223, 0.125, 0.3013], ["Ge", 0.8778, 0.375, 0.3013], ["Si", 0.6223, 0.625, 0.3013], ["Ge", 0.8778, 0.875, 0.3013], ["Si", 0.0027, 0.0, 0.2583], ["Ge", 0.2472, 0.25, 0.2583], ["Si", 0.0027, 0.5, 0.2583], ["Ge", 0.2472, 0.75, 0.2583], ["Si", 0.5027, 0.0, 0.2583], ["Ge", 0.7472, 0.25, 0.2583], ["Si", 0.5027, 0.5, 0.2583], ["Ge", 0.7472, 0.75, 0.2583], ["Si", 0.1223, 0.375, 0.2152], ["Ge", 0.3778, 0.125, 0.2152], ["Si", 0.1223, 0.875, 0.2152], ["Ge", 0.3778, 0.625, 0.2152], ["Si", 0.6223, 0.375, 0.2152], ["Ge", 0.8778, 0.125, 0.2152], ["Si", 0.6223, 0.875, 0.2152], ["Ge", 0.8778, 0.625, 0.2152], ["Si", 0.0027, 0.25, 0.1722], ["Ge", 0.2472, 0.0, 0.1722], ["Si", 0.0027, 0.75, 0.1722], ["Ge", 0.2472, 0.5, 0.1722], ["Si", 0.5027, 0.25, 0.1722], ["Ge", 0.7472, 0.0, 0.1722], ["Si", 0.5027, 0.75, 0.1722], ["Ge", 0.7472, 0.5, 0.1722], ["Si", 0.1223, 0.125, 0.1291], ["Ge", 0.3778, 0.375, 0.1291], ["Si", 0.1223, 0.625, 0.1291], ["Ge", 0.3778, 0.875, 0.1291], ["Si", 0.6223, 0.125, 0.1291], ["Ge", 0.8778, 0.375, 0.1291], ["Si", 0.6223, 0.625, 0.1291], ["Ge", 0.8778, 0.875, 0.1291], ["Si", 0.9962, 0.0025, 0.0862], ["Ge", 0.2522, 0.2485, 0.0845], ["Si", 0.0033, 0.4969, 0.0876], ["Ge", 0.2542, 0.7502, 0.0839], ["Si", 0.4976, 0.0029, 0.0857], ["Ge", 0.7502, 0.2482, 0.0843], ["Si", 0.5038, 0.5049, 0.0848], ["Ge", 0.7456, 0.7512, 0.0869], ["Si", 0.1194, 0.3723, 0.0445], ["Ge", 0.3858, 0.1302, 0.0373], ["Si", 0.1184, 0.8777, 0.0459], ["Ge", 0.4263, 0.6678, 0.0416], ["Si", 0.6217, 0.3741, 0.0415], ["Ge", 0.8751, 0.1197, 0.0379], ["Si", 0.5939, 0.8518, 0.0467], ["Ge", 0.8962, 0.6372, 0.0462], ["Si", 0.0229, 0.2379, 0.9954], ["Ge", 0.2257, 0.0129, 0.0023], ["Si", 0.0298, 0.7392, 0.9997], ["Ge", 0.2165, 0.5052, 0.9956], ["Si", 0.5351, 0.2334, 0.9923], ["Ge", 0.7164, 0.9915, 0.0009], ["Si", 0.5154, 0.6834, 0.973], ["Ge", 0.7342, 0.542, 0.013], ["O", 0.7234, 0.5929, 0.7939], ["N", 0.7622, 0.8848, 0.7125], ["N", 0.8804, 0.9055, 0.5497], ["O", 0.4773, 0.1243, 0.6166], ["Hf", 0.0948, 0.408, 0.6968], ["Hf", 0.378, 0.8485, 0.8213], ["Mg", 0.1687, 0.639, 0.84], ["N", 0.2106, 0.5122, 0.7484], ["Hf", 0.0111, 0.4215, 0.8059], ["Mg", 0.1545, 0.9232, 0.6726], ["O", 0.4543, 0.4359, 0.4668], ["Mg", 0.3884, 0.4405, 0.9451], ["O", 0.7618, 0.1624, 0.6878], ["O", 0.8775, 0.5602, 0.9255], ["O", 0.7184, 0.6268, 0.7119], ["Mg", 0.0816, 0.5901, 0.532], ["N", 0.7148, 0.3583, 0.7495], ["N", 0.546, 0.0757, 0.7333], ["Mg", 0.6213, 0.1014, 0.8151], ["N", 0.0019, 0.982, 0.635], ["O", 0.972, 0.7868, 0.957], ["O", 0.9561, 0.9555, 0.4687], ["Mg", 0.4452, 0.2593, 0.4793], ["Hf", 0.4254, 0.5899, 0.8693], ["Mg", 0.3334, 0.0948, 0.8361], ["Mg", 0.9549, 0.1242, 0.6709], ["O", 0.403, 0.7757, 0.5434], ["Hf", 0.7869, 0.9535, 0.4985], ["O", 0.2845, 0.0423, 0.689], ["O", 0.9587, 0.3847, 0.7419], ["Hf", 0.178, 0.1863, 0.5337], ["O", 0.5523, 0.7068, 0.6269], ["O", 0.0174, 0.9981, 0.8018], ["O", 0.9644, 0.5937, 0.7829], ["N", 0.4925, 0.5881, 0.9332], ["Mg", 0.9014, 0.8616, 0.6695], ["O", 0.0088, 0.7118, 0.8649], ["Mg", 0.0719, 0.8859, 0.5121], ["O", 0.6402, 0.9425, 0.5402], ["N", 0.3428, 0.6612, 0.8188], ["Mg", 0.5837, 0.2501, 0.7145], ["N", 0.7297, 0.8051, 0.4748], ["Mg", 0.844, 0.535, 0.741], ["O", 0.88, 0.4654, 0.848], ["Mg", 0.3834, 0.9983, 0.6397], ["O", 0.2638, 0.2779, 0.5768], ["O", 0.5209, 0.2257, 0.532], ["O", 0.4526, 0.5856, 0.6946], ["O", 0.2052, 0.8277, 0.4746], ["N", 0.2526, 0.9165, 0.8694], ["Mg", 0.7341, 0.1036, 0.9198], ["O", 0.4943, 0.9955, 0.838], ["Mg", 0.6919, 0.734, 0.6663], ["O", 0.2038, 0.0103, 0.5326], ["O", 0.4864, 0.8917, 0.6773], ["Hf", 0.1117, 0.6862, 0.74], ["O", 0.4859, 0.2946, 0.9502], ["O", 0.97, 0.1008, 0.7304], ["Mg", 0.6118, 0.0532, 0.5873], ["Hf", 0.8774, 0.3827, 0.9072], ["O", 0.1098, 0.1121, 0.4451], ["O", 0.1195, 0.1351, 0.978], ["N", 0.0637, 0.4986, 0.5941], ["N", 0.6489, 0.6668, 0.5488], ["N", 0.256, 0.2774, 0.483], ["O", 0.0973, 0.7573, 0.5543], ["Mg", 0.1145, 0.1383, 0.7723], ["Hf", 0.3851, 0.6398, 0.7569], ["N", 0.9672, 0.2418, 0.8086], ["N", 0.6188, 0.1141, 0.4565], ["Hf", 0.6301, 0.4308, 0.8027], ["O", 0.9734, 0.3189, 0.9573], ["N", 0.8491, 0.7401, 0.6253], ["N", 0.9865, 0.2986, 0.6566], ["N", 0.2393, 0.934, 0.9546], ["Hf", 0.4863, 0.6301, 0.5759], ["Hf", 0.3291, 0.8143, 0.9184], ["O", 0.7062, 0.4026, 0.9208], ["N", 0.992, 0.9874, 0.8861], ["N", 0.6689, 0.6561, 0.9804], ["Mg", 0.9915, 0.8337, 0.5942], ["O", 0.8184, 0.4462, 0.6215], ["Mg", 0.7871, 0.3335, 0.669], ["Hf", 0.8543, 0.2291, 0.7562], ["Mg", 0.9486, 0.3279, 0.4965], ["Mg", 0.5629, 0.8059, 0.5088], ["Mg", 0.4354, 0.4298, 0.6617], ["O", 0.6015, 0.275, 0.8359], ["O", 0.256, 0.5317, 0.5375], ["Mg", 0.2541, 0.7672, 0.5789], ["O", 0.287, 0.2503, 0.8058], ["O", 0.4745, 0.8184, 0.9603], ["Hf", 0.8569, 0.6657, 0.831], ["O", 0.3023, 0.9911, 0.7845], ["O", 0.7871, 0.0801, 0.787], ["O", 0.6806, 0.9365, 0.6261], ["Mg", 0.6519, 0.4398, 0.6039], ["Hf", 0.3834, 0.7357, 0.6637], ["Mg", 0.2497, 0.3299, 0.8594], ["N", 0.0034, 0.2286, 0.5477], ["O", 0.3834, 0.4153, 0.884], ["Mg", 0.6783, 0.7523, 0.7582], ["Mg", 0.4396, 0.2664, 0.5834], ["O", 0.755, 0.1578, 0.575], ["O", 0.2503, 0.6595, 0.9003], ["O", 0.2367, 0.173, 0.8835], ["Hf", 0.2495, 0.4633, 0.595], ["N", 0.4853, 0.8027, 0.7663], ["O", 0.6156, 0.3839, 0.6669], ["Mg", 0.327, 0.9039, 0.5065], ["N", 0.1526, 0.5863, 0.4548], ["Hf", 0.692, 0.5903, 0.9167], ["O", 0.7261, 0.4035, 0.5418], ["Hf", 0.4091, 0.9578, 0.7342], ["Mg", 0.6201, 0.882, 0.8681], ["Mg", 0.7516, 0.5589, 0.5093], ["Mg", 0.0816, 0.8739, 0.8395], ["O", 0.8466, 0.2119, 0.8913], ["N", 0.1234, 0.6288, 0.9832], ["N", 0.2711, 0.7543, 0.7141], ["O", 0.1336, 0.7615, 0.7946], ["Mg", 0.934, 0.5843, 0.6363], ["O", 0.0177, 0.8428, 0.7172], ["Mg", 0.2826, 0.2166, 0.6831], ["Hf", 0.6957, 0.2409, 0.526], ["O", 0.4656, 0.9233, 0.4713], ["Hf", 0.1557, 0.0352, 0.9087], ["O", 0.7608, 0.9537, 0.9501], ["O", 0.1775, 0.2651, 0.7293], ["O", 0.5984, 0.5255, 0.862], ["Hf", 0.9614, 0.3538, 0.5975], ["N", 0.4654, 0.4491, 0.5953], ["O", 0.6376, 0.5896, 0.45], ["O", 0.7468, 0.7402, 0.8817], ["Hf", 0.7355, 0.8108, 0.5815], ["O", 0.6358, 0.1317, 0.9769], ["O", 0.2774, 0.8623, 0.6292], ["N", 0.9381, 0.5086, 0.4906], ["O", 0.4152, 0.306, 0.709], ["Hf", 0.896, 0.0921, 0.845], ["O", 0.4724, 0.7815, 0.8747], ["O", 0.826, 0.8137, 0.7967], ["Hf", 0.6552, 0.0066, 0.6869], ["Mg", 0.0455, 0.6516, 0.9222], ["O", 0.1384, 0.4589, 0.846], ["N", 0.4776, 0.4738, 0.7727], ["Mg", 0.2806, 0.4687, 0.483], ["Mg", 0.6011, 0.4993, 0.7152], ["O", 0.7276, 0.0217, 0.8651], ["Hf", 0.9014, 0.9361, 0.7568], ["Mg", 0.8769, 0.8654, 0.915], ["O", 0.8118, 0.2373, 0.4759], ["O", 0.3129, 0.6333, 0.6149], ["Mg", 0.9196, 0.0693, 0.5812], ["Hf", 0.3229, 0.3641, 0.7595], ["O", 0.0106, 0.5754, 0.693], ["Mg", 0.5554, 0.3473, 0.89], ["O", 0.2483, 0.3901, 0.6566]]}, "definitions": "The barrier for holes is the channel's valence edge less the insulator's, and that for electrons is the insulator's conduction edge less the channel's. By our own rule, the glass's valence edge passes over one filled level for every 20 anions, which in oxides usually puts it 0.2 to 0.7 eV under the highest, and with nitrogen can put it further. Its conduction edge passes over up to as many empty levels that are spread over fewer than ten atoms.", "run_times": ["r²SCAN and HSE06 on the channel's crystal in our DFT code (8 atoms): 40 s on 16 vCPUs (AMD EPYC).", "melt, quench and vibrations of the glass with PET-MAD, 6 runs (122 atoms): 2,078 to 2,417 s each on 4 vCPUs (AMD EPYC).", "r²SCAN relaxation of the glass in our DFT code, 6 runs (122 atoms): 138 to 551 s each on 16 vCPUs (AMD EPYC).", "levels of the glass in our DFT code, once with HSE06 and twice with dielectric-dependent PBE0, 6 runs (122 atoms): 634 to 1,197 s each on 16 vCPUs (AMD EPYC).", "melt and quench of the insulator on the channel with PET-MAD, 10 runs (246 atoms): 871 to 1,387 s each on 16 vCPUs (AMD EPYC, Intel Xeon).", "r²SCAN relaxation of the stack in our DFT code, 10 runs (246 atoms): 248 to 1,042 s each on 16 vCPUs (AMD EPYC, Intel Xeon)."]}